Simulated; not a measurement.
{"formula": "CoNiAs", "space_group": "Amm2", "property": "orbital make-up of the electronic states", "method": {"name": "r²SCAN, with Löwdin's projections of the states", "program": "our DFT code", "known_error": "In our tests on 61 crystals, our DFT code and VASP agreed within 0.05 eV on a centre and 1 point on a share nine times in ten, but another choice of orbitals often changes a share by 10 to 60% of itself, and typically moves a centre by 0.1 eV, or by 0.3 for an early metal's d and 0.7 for a metal's p."}, "notes": ["Our DFT code projects the states on free atoms' orbitals, made orthogonal by Löwdin's method, and our own script averages over energy, so counts and shares are approximate.", "A shell's centre is the mean energy of the middle 80% of its filled states, over all its element's atoms, and its marks are the means around their 10% and 90% points. Its count includes its share of the bonds, so a formally empty shell has one too.", "Energies are from the Fermi level, and states are counted down to −12 eV, or −17 for As 4s and As 4p. A shell may have gaps between its marks, so its centre is a mean and needn't be a level. Weight in a distant band can pull a mark far out, and the centre too.", "Densities of states are of both spins, and are converged to about 5%, except beside narrow peaks and in dips. Those at the Fermi level are averaged over about 0.1 eV, so beside a steep edge they take in its tail.", "The rest of the states lies in shells that aren't named, such as most elements' outer s, or in no orbital, as between the atoms. Most metals' empty p shells aren't projected on, so their neighbours' counts and shares take in part of that weight.", "The remaining notes are on the crystal's structure and ground state.", "r²SCAN puts the magnetic metals Cr, Fe and Co too low in energy beside many of their compounds, so one that has been made can seem unstable, most of all where that element is among its competing phases.", "r²SCAN can give a metal moments that are too large, or that the real one lacks, and can choose the wrong order."], "caution": "The crystal's structure or ground state is in some doubt; see the notes after the results.", "values": {"filled_shells": {"Co 3d": {"electrons_per_atom": 7.9, "centre_eV": -1.92, "lower_mark_eV": -4.1, "upper_mark_eV": -0.5}, "Ni 3d": {"electrons_per_atom": 8.9, "centre_eV": -2.5, "lower_mark_eV": -4.6, "upper_mark_eV": -1.1}, "As 4s": {"electrons_per_atom": 1.6, "centre_eV": -12.85, "lower_mark_eV": -14.0, "upper_mark_eV": -8.3}, "As 4p": {"electrons_per_atom": 3.9, "centre_eV": -5.38, "lower_mark_eV": -7.5, "upper_mark_eV": -2.2}}, "states_at_the_fermi_level_per_eV_per_atom": 0.34, "mean_states_per_eV_per_atom_in_ranges_from_the_fermi_level": {"−1.5 to 0 eV": 1.16, "−0.3 to 0 eV": 0.69, "0 to 0.3 eV": 0.26, "0 to 1.5 eV": 0.53}, "shares_at_the_fermi_level_percent": {"Co 3d": 52, "Ni 3d": 26, "As 4p": 14, "As 4s": 3, "the rest": 4}, "states_at_the_fermi_level_per_eV_per_atom_of_its_element": {"Co 3d": 0.53, "Ni 3d": 0.27, "As 4s": 0.027, "As 4p": 0.15}}, "structure": {"cell": {"a": 3.513, "b": 10.291, "c": 6.077}, "sites": [["Co", "2a", 0, 0, 0], ["Co", "4d", 0, 0.2081, 0.4222], ["Ni", "2b", 0.5, 0, 0.3502], ["Ni", "4e", 0.5, 0.126, 0.7366], ["As", "2a", 0, 0, 0.6028], ["As", "4e", 0.5, 0.1673, 0.1099]], "relaxed_in": "r²SCAN", "starting_structure": "a calculated one from the Materials Project"}, "ground_state": {"method": "r²SCAN", "program": "our DFT code", "energy_above_hull_meV_per_atom": 112, "magnetic_order": "antiferromagnetic"}, "notes_on_the_results": {"notes": ["Within 1.5 eV of the Fermi level the density of states, per eV and atom and averaged over about 0.1 eV, is highest (1.75) at −1.15 eV. Within 1.5 eV of the Fermi level it is lowest (0.24) at +0.20 eV.", "The remaining notes are on the crystal's structure and ground state.", "The crystal's relaxation began in space group P-62m with 9 atoms in the primitive cell, and didn't keep that symmetry.", "Another structure of this formula, one from OQMD in space group P4/nmm, lies 40 meV per atom below the crystal."]}, "run_times": {"this_property": ["Our DFT code, r²SCAN single point with density of states (18 atoms, 7×7×7 k-mesh, 13×13×13 k-mesh for the density of states, spin-polarised): 3.8 min on 16 vCPUs (AMD EPYC)."]}}